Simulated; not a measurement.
{"fragment": "Hf(NH3)CpCl3", "formula": "HfC5H8NCl3", "abbreviations": {"Cp": "cyclopentadienyl, C5H5"}, "face": "HfN(100)", "about": "Part of a network of reactions for the thermal atomic layer deposition of HfN on itself. The slab was cut from the crystal at rev-vdW-DF2's lattice (a = 4.529 Å), and is 6.9 Å thick, with its lowest 50% of atoms held and Hf and N outermost. In rev-vdW-DF2 it had the lowest surface energy of 6 endings with the film's own formula, of 6 low-index faces that aren't polar, each in its smallest cell. In rev-vdW-DF2's tests of this slab with Cl, CO and an adatom, a finer k-mesh than the energies' moved an energy of adsorption by up to 0.02 eV (1.1%), a wider cell (where the site was the same) by 0.01 eV (0.6%), and more held layers by 0.07 eV (3.0%), where the percentages are of those energies' mean size. Its low work function can bring the program's warning of density in the vacuum, but 7.5 Å more vacuum moved the energies of NH₃, NH₂ and Br by at most 0.001 eV (0.1% of their binding). Vibrations are taken on a rigid slab, so by the reduced mass the stretch of a bond to one of its N, other than H's, can be a quarter or more too low.", "method": "Plane-wave PAW DFT. rev-vdW-DF2 made the structures and vibrations, from starts that learned potentials proposed, and r²SCAN+rVV10, optB88-vdW and RPBE are single points on those structures. optB88-vdW is close kin to rev-vdW-DF2, so their agreement shows little, and RPBE has no dispersion, so it binds large fragments too weakly. A star marks what is adsorbed. Each fragment is alone in its cell on a clean face, where a film that grows is crowded and rough. Energies are electronic, with no zero-point energy unless they say so. The slab is Hf60N60, with its lowest 60 atoms held, in a cell of 1.54 nm² by 25 Å, with a dipole correction. Its k-mesh is 2×2 shifted for structures and 3×3 shifted for energies, which are extrapolated from a Gaussian smearing of 0.2 eV. Each energy had a search for lower electronic states. rev-vdW-DF2's also tested for a magnet, and the other methods have spin only where it found one. Free molecules and solids were relaxed in rev-vdW-DF2 too, in cells and meshes of their own, and each method has one cutoff for them and the slab. Atoms count as bonded within 1.22 times the sum of their covalent radii plus 0.1 Å, and hollows of different stacking aren't told apart. Wavenumbers are with the slab held still, so by the reduced mass the stretch of a bond to one of its atoms is too low, by up to about half where that atom is much the lighter.", "search": "The learned potential PET-MAD relaxed 112 starts, which were made by docking it at random sites. It then tried 96 changes to the lowest. Another learned potential relaxed 144 more starts. DFT relaxed 5 of the proposed structures. Its state came from none of those searches' starts, but from a second search or a saddle's descent.", "known_errors": ["Against 9 binding energies of H, O and small molecules on Ru, Rh and Ir, derived from measurements, the mean absolute error was 0.33 eV (29% of the mean size) in rev-vdW-DF2, 0.49 (43%) in r²SCAN+rVV10, 0.33 (29%) in optB88-vdW and 0.29 (25%) in RPBE. In rev-vdW-DF2, all of them were too strong. RPBE's error is mostly that of NH₃ and two alkanes, which it binds too weakly or not at all. In rev-vdW-DF2, 7 differences between them of over 0.2 eV (0.61 on average) were 25% off, and 100% had the right sign. So rev-vdW-DF2 missed our pass mark (0.2 eV and 25%, with differences under 50% off and 85% right in sign). Trends between faces are barely tested. No measured case had a halogen, a precursor or a large ligand, or was on Mo or a compound.", "In all 26 whole reactions that were checked against tabulated enthalpies (of metal halides, carbonyls and RuO₄), all four methods put the way from the gaseous precursor to the film too far uphill, by a mean 1.6 to 1.9 eV a molecule (47% to 57% of the mean size). Their spread doesn't show this error, and how it's shared among the steps is unknown.", "A random 75 early fragments were searched again, about three times as hard and from another seed. In rev-vdW-DF2 that found a state over 0.1 eV lower (3% of a mean formation energy) in 6 of them, by at most 0.8 eV. The larger ones among them had had about 50 to 65 starts on PET-MAD, where later ones have 112."], "first_starts_that_became_something_else_on_PET-MAD": {"HfCpCl3* + NH3*": 4, "Hf(NH3)CpCl2* + Cl*": 2, "HfH(cyclo[CCHCHCHCH])(NH3)Cl2* + Cl*": 1}, "formation_energy_eV": {"reaction": "Hf(solid) + 5 CH4(g) + 3 HCl(g) + NH3(g) → Hf(NH3)CpCl3* + 9 H2(g)", "rev-vdW-DF2": -4.05, "r²SCAN+rVV10": -4.46, "optB88-vdW": -4.57, "RPBE": -0.54, "range": "4.03 eV, 118% of their mean size (0.52 eV without RPBE)", "signs": "agree"}, "in_rev-vdW-DF2": {"bonded": "Hf to 4 Hf and 1 N; C to 1 Hf (×3); Cl to 1 Hf (×3)", "bonds_to_the_slab_Å": {"Hf1–N(s)": [2.22], "Hf1–Hf(s)": [3.03, 3.2, 3.2, 3.39], "C4–Hf(s)": [2.85], "C6–Hf(s)": [2.38], "C8–Hf(s)": [2.82], "Cl12–Hf(s)": [2.63], "Cl13–Hf(s)": [2.63], "Cl14–Hf(s)": [2.6]}, "own_bonds_Å": {"C2–C4": 1.41, "Hf1–C6": 2.52, "C4–C6": 1.49, "Hf1–H7": 2.09, "C6–H7": 1.16, "C6–C8": 1.49, "C2–C10": 1.42, "C8–C10": 1.41, "Hf1–Cl12": 2.52, "Hf1–Cl13": 2.52, "Hf1–Cl14": 2.59, "Hf1–N15": 2.42}, "bader_charge_e": -1.35, "bader_charges_e": {"Hf1": 1.81, "C2": -0.12, "C4": -0.19, "C6": -0.42, "C8": -0.19, "C10": -0.12, "Cl12": -0.73, "Cl13": -0.73, "Cl14": -0.73, "N15": -1.06}, "work_function_eV": {"clean": 2.87, "with_it": 2.52}, "d_band_centre_of_the_bonded_atoms_when_clean_eV": 1.44, "largest_move_of_a_slab_atom_Å": 0.22, "wavenumbers_cm-1": "59 67 72 87 97 108 117 128 134 139 159 163 184 191 193 212 219 231 257 262 293 304 551 556 565 606 676 688 734 792 797 831 883 904 1023 1034 1050 1119 1146 1174 1235 1357 1369 1392 1594 1610 2376 3072 3076 3088 3102 3326 3425 3452", "poses_and_their_eV_above_it_on_the_structures_mesh": [["Hf to 4 Hf and 1 N; C to 1 Hf (×3); Cl to 1 Hf (×3)", 0.0], ["Hf to 4 Hf and 1 N; C to 1 Hf; H to 1 Hf; Cl to 1 Hf (×3)", 0.59], ["Hf to 4 Hf and 1 N; C to 1 Hf; H to 1 Hf; Cl to 1 Hf (×3)", 0.94], ["Cl to 1 Hf (×3)", 1.52]], "structure_Å": "Hf1 0.00 0.00 2.21; C2 3.04 3.74 2.60; H3 4.03 4.16 2.79; C4 2.76 2.37 2.42; H5 3.46 1.55 2.62; C6 1.29 2.17 2.37; H7 0.92 1.55 3.27; C8 0.76 3.55 2.41; H9 -0.30 3.77 2.59; C10 1.82 4.46 2.59; H11 1.72 5.53 2.78; Cl12 2.14 -1.28 2.60; Cl13 -2.14 1.27 2.60; Cl14 -1.32 -2.20 2.56; N15 -0.10 -0.18 4.63; H16 -0.57 -1.07 4.83; H17 -0.65 0.56 5.08; H18 0.82 -0.21 5.09; Hf(s) -2.07 1.00 -0.01; Hf(s) 1.08 1.80 0.02; Hf(s) -1.31 -2.18 -0.03; Hf(s) 1.85 -1.36 -0.01; N(s) -0.12 -0.20 0.01; Hf(s) 4.13 2.55 -0.07; Hf(s) 0.30 4.84 -0.07"}, "notes_on_the_results": {"doubts": ["It has a ring that lies on the slab, and holds its Hf by only one carbon, so it's well on the way to splitting."]}, "run_times": ["a search for a fragment's poses with the learned potential PET-MAD (138 atoms): 745 s on 16 vCPUs (Intel Xeon).", "relaxations with a learned potential, and not DFT (138 atoms): 32 s on one shared H100.", "rev-vdW-DF2 relaxation of a slab, 6 runs (120 to 138 atoms): 125 to 3,584 s each on 16 vCPUs (AMD EPYC).", "a run of the DFT code that needed more memory, 2 runs (120 to 138 atoms): 259 to 1,107 s each on 16 vCPUs (AMD EPYC, Intel Xeon).", "rev-vdW-DF2 single point on a slab, with a search for lower electronic states, 2 runs (120 to 138 atoms): 518 to 928 s each on 32 vCPUs (AMD EPYC).", "r²SCAN+rVV10 single point on a slab, with a search for lower electronic states, 2 runs (120 to 138 atoms): 571 to 899 s each on 16 vCPUs (AMD EPYC, Intel Xeon).", "optB88-vdW single point on a slab, with a search for lower electronic states, 2 runs (120 to 138 atoms): 215 to 219 s each on 16 vCPUs (AMD EPYC).", "RPBE single point on a slab, with a search for lower electronic states, 2 runs (120 to 138 atoms): 162 to 436 s each on 16 vCPUs (AMD EPYC, Intel Xeon).", "rev-vdW-DF2 single point on a slab, with a search for lower electronic states (120 atoms): 70 s on 16 vCPUs (AMD EPYC).", "rev-vdW-DF2 force constants of an adsorbate by finite differences in the DFT code, 3 runs (138 atoms): 1,605 to 4,024 s each on 16 vCPUs (AMD EPYC, Intel Xeon)."]}